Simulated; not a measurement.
{"formula": "RbMgAsI6", "space_group": "P312", "property": "point defect", "of": {"defect": "interstitial H"}, "method": {"name": "r²SCAN+rVV10 supercell at one k-point, searched from several starting structures in PBEsol, corrected for its size, and set against HSE06's band edges", "program": "VASP 6.6.1, with our DFT code for the band edges and the permittivity, and pydefect 0.10.1 for the correction", "known_error": "Hydrogen's levels were 0.07 eV from measured ones on average in eight semiconductors, though in wide gaps it came out deep where a shallow state is also seen, and localised holes were up to 0.8 eV too deep; formation energies were 0.5 eV off for Schottky and Frenkel pairs, nearly all in halides, and a like calculation of neutral oxygen vacancies was 0.8 eV off."}, "notes": ["Charges from +1 to −1 were calculated, in a supercell of 54 atoms whose images lie 12.9 Å apart. There, at one mean-value k-point, away from Γ, VASP relaxed ten defect structures with PBEsol, and then, with r²SCAN+rVV10, the best at each charge that the defect held. A relaxation stops, often at its first step in the second functional, once it is predicted to gain under 4 meV more in the first or 8 meV in the second, and that gain is counted. One that runs out of steps may have up to 50 meV left. The size correction (after Kumagai and Oba) uses a static permittivity of 5.6 to 13.1 by axis.", "The remaining notes are on the crystal's structure and ground state.", "The gap of a halide in r²SCAN+rVV10 is typically 25 to 35% too narrow, by our tests.", "With spin–orbit coupling a gap in r²SCAN+rVV10 is usually too narrow, so it needn't be nearer the real one than the gap without."], "caution": "Some of these results are doubtful; see the notes after them.", "values": {"host_band_gap_eV": 3.22, "stable_charges": [1, 0, -1], "transition_levels": [{"charges": "+1/0", "above_valence_band_eV": null, "below_conduction_band_eV": null}, {"charges": "0/-1", "above_valence_band_eV": 1.46, "below_conduction_band_eV": 1.76, "kind": "hole localised at the defect"}], "formation_energy_with_fermi_level_at_valence_band_top_eV": {"+1": 0.13, "0": 1.31, "-1": 2.77}, "formation_energy_with_fermi_level_in_mid_gap_eV": 1.16, "growth_for_these_energies": {"favours_the_defect": "most", "chemical_potentials_from_elements_at_0_K_eV": {"H": -0.71}, "in_equilibrium_with": ["H₂ gas at 1000 K and 1 bar"]}, "unpaired_electrons": {"+1": 0, "0": 1, "-1": 0}, "capture_of_a_carrier": {"charge_before": 0, "captures": "electron", "zero_phonon_line_eV": 1.76, "relaxation_energy_eV": 1.01, "mean_phonon_energy_meV": 18, "huang_rhys_factor": 54.5, "classical_barrier_to_nonradiative_capture_eV": 0.14, "emission_peak_if_radiative_eV": 0.75, "emission_width_at_300_K_eV": 0.55}}, "structure": {"cell": {"a": 7.432, "c": 7.933}, "sites": [["Rb", "1a", 0, 0, 0], ["Mg", "1d", "1/3", "2/3", 0.5], ["As", "1f", "2/3", "1/3", 0.5], ["I", "6l", 0.3695, 0.003, 0.7104]], "relaxed_in": "r²SCAN+rVV10", "starting_structure": "a calculated one from the Alexandria database"}, "ground_state": {"method": "r²SCAN+rVV10", "program": "our DFT code", "energy_above_hull_meV_per_atom": 56, "magnetic_order": "none"}, "notes_on_the_results": {"notes": ["Aligned by the mean electrostatic potential, HSE06's valence-band top lies 0.28 eV below r²SCAN+rVV10's, and its conduction-band bottom 0.22 eV above r²SCAN+rVV10's, whose gap is 2.71 eV with the supercell's settings. These values leave out spin–orbit coupling, which narrows the ground state's gap by 0.27 eV. Unless it is said below, a deep level stays put while those edges move, so its depth changes by that edge's shift.", "The level (+1/0) isn't settled, since if the localised hole comes out too deep, it comes out too near the valence band. The crossing (+1/−1) doesn't depend on that, and lies 1.32 eV above the valence-band top. At the level (0/−1) the hole is localised on a pair of I that were 3.93 Å apart. Its energy is taken from the orbital that it empties, in the distorted cell with that orbital filled, since r²SCAN would spread it out, and moves with the valence-band top from r²SCAN to HSE06.", "At a charge of +1, it has 1 I at 1.74 Å. At a charge of −1, it has 1 As at 1.55 Å, and 8 I atoms have moved 0.7 to 0.9 Å off their sites. At a charge of 0 the defect has the localised hole. It is shared by two I, which close from 3.93 to 3.29 Å and hold 55% and 34% of its orbital. Another bond of 2.87 Å, between one As and one I, lengthens by 0.23 Å.", "At a charge of 0 the defect can capture an electron from the conduction-band bottom, which frees 1.76 eV. The atoms then move, by 15.2 amu^½ Å in mass-weighted distance, and give 1.01 eV to phonons, so the emission peaks at 0.75 eV. Of that relaxation, 0.21 eV is the correction for the cell's size, mostly for the ions' polarisation beyond it. The motion and its forces are only those within the cell. By the forces that set off that motion, the phonons' mean energy is 18 meV, and so the Huang–Rhys factor is 55. That makes the band 0.32 eV wide at half its height in the cold, and 0.55 eV at 300 K. The two states' parabolas cross 0.14 eV up, which is the classical barrier to capture without light. Any error in HSE06's gap passes into these energies. Stiff modes rule the phonons' mean energy, so the Huang–Rhys factor is a lower bound. The electron is taken from its band's edge, though by this method it first traps itself in this crystal, by 0.84 eV, which would lower the zero-phonon line by as much. In our tests in GaN, this method's emission peaks were 0.15 to 0.9 eV too low.", "At a charge of −1 at least one starting structure didn't settle, or rearranged the whole cell, and is left out.", "By this method a hole also traps itself in the perfect crystal, by 0.43 eV, so no more than the rest of its depth binds it to the defect.", "These numbers aren't settled, and are only for information. Counted from the valence-band top, the runs put the level (+1/0) at 1.17 eV.", "H₂ is taken as no richer than at 1000 K and 1 bar, and all else is at 0 K. Steam and hydrogen's other gaseous compounds are counted only as solids at 0 K, so in a crystal that hydrogen reduces easily the true formation energy is higher. With the Fermi level less than 0.45 eV below the conduction-band bottom its energy is below zero, so it would form until it had pushed the Fermi level back.", "The charge 0 is stable by only 0.14 eV, which is within this method's error, so it may not be stable at all. Only its likeliest places were calculated, so a lower one may have been missed. Only the nearest neighbours are listed, so longer bonds may be left out. HSE06 often makes so wide a gap too narrow, by a few tenths of an eV or, in the widest, by over 2 eV, so levels may lie further from one edge or both than is given, and one just inside the true gap may be missed. The edges' error also passes into the formation energies of charged states, and of those with a shallow or localised carrier."]}, "run_times": {"this_property": ["Our DFT code, r²SCAN single point, 2 runs (9 atoms): 11 s (3×3×3 k-mesh) and 23 s (5×5×5 k-mesh) on 4 vCPUs (Intel Xeon).", "Our DFT code, r²SCAN single point with band energies, 4 runs (9 atoms): from 13 s (4×4×4 k-mesh, bands at 4 k-points) to 30 s (3×3×3 k-mesh, bands at 36 k-points) on 4 vCPUs (Intel Xeon), summing to 1.7 min.", "Our DFT code, HSE06 single point with band energies (9 atoms, 3×3×3 k-mesh, bands at 4 k-points): 74 s on 16 vCPUs (Intel Xeon).", "Our DFT code, r²SCAN DFPT Γ-point phonons, permittivity and Born charges with their ground state (9 atoms, 4×4×4 k-mesh, further k-points of its own for the field's response): 75 s on 16 vCPUs (Intel Xeon).", "pydefect, finite-size charge corrections, 19 runs: 2 to 4 s each on 4 vCPUs (AMD EPYC), summing to 52 s.", "Its runs, timed or not, include those on the perfect crystal, and any on an element, but not those behind its hull of competing phases."]}}